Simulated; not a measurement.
{"formula": "In7GaO12", "space_group": "C2/c", "property": "barrier to an ion's migration", "of": {"ion": "In", "charge": 3, "mechanism": "vacancy", "path": "the easiest that leads in all three directions"}, "method": {"name": "r²SCAN in a supercell, on paths from nudged elastic bands in the learned potential PET-MAD", "program": "The DFT code, with UPET 0.3.1 and ASE 3.30 for the paths"}, "notes": ["The barrier is the least energy, above the lowest form of one isolated vacancy, at which the hops that were found join into one network in three directions. The energy to make the vacancy, its binding to other defects, and zero-point motion are left out.", "The supercell has 80 atoms and repeats every 10.0 Å, with the crystal's lattice held. The vacancy is made by removing In³⁺, against a uniform background charge, so no polaron goes with it. A real vacancy may take a lower charge than that.", "The potential's own figures come from structures that the learned potential PET-MAD relaxed and DFT didn't. The potential was trained on r²SCAN, and has no notion of charge.", "The limiting hop is that of DFT's path, and needn't be the one that sets the potential's own barrier.", "Within one search, any second potential only recalculates the energies, with no atom moved, and its figures aren't given here.", "An element's sites are numbered in the order in which the structure lists them.", "The search follows a limited number of forms and hops, and can miss a lower path.", "Fixed settings of the search for hops, unless a run says otherwise: BFGS relaxes the defect's forms to 0.015 eV/Å or for 150 steps, whichever comes first. Each hop is first relaxed halfway along, in up to 5 of the roomiest ways past the atoms in between. Only hops that may bear on a barrier, and a few more, get a band, by one of those ways. Another way gets one only if its middle lies below that band's top, so a lower way can be missed. A band starts with 5 to 9 images between its ends, and has springs of 1 eV/Å² and the improved tangent. FIRE moves it to 0.3 eV/Å or for 25 steps, and then, with its top image climbing and looser limits for the others, to 0.04 eV/Å or for 80 steps. A band that passes a resting place is split there. A top image that hasn't settled is then moved on its own, by BFGS. A hop is given up if its ends relax to other places, if over 0.12 eV/Å is left on its top image, or if an atom jumps over 2.2 Å between images. In a larger cell BFGS relaxes each form and saddle to 0.01 eV/Å or for 110 steps, with a saddle kept from moving along its band. Any band still running 120 minutes into the search is stopped, and so is any relaxation at 180 minutes.", "Fixed settings of DFT's correction of a hop: it takes up to 10 quasi-Newton steps, which start from the potential's force constants and move no atom over 0.2 Å. They end once the next is predicted to change the energy by under 0.02 eV, or 0.06 after the last that is allowed, and that change is added. A saddle whose first forces reach 0.15 eV/Å (rms) is also tested by a step off it, if any step is left.", "The remaining notes are on the crystal's structure and ground state.", "The gap of an oxide of Zn, Cd, In or tetravalent Sn in r²SCAN is often half the real one."], "caution": "Some of these results are doubtful; see the notes after them.", "structure": {"cell": {"a": 14.171, "b": 10.045, "c": 10.043, "beta": 134.84}, "sites": [["In", "4a", 0, 0, 0], ["In", "4e", 0, 0.2204, 0.25], ["In", "4e", 0, 0.7093, 0.25], ["In", "8f", 0.2148, 0.2512, 0.7178], ["In", "8f", 0.2446, 0.4973, 0.5299], ["Ga", "4b", 0, 0.5, 0], ["O", "8f", 0.0841, 0.3729, 0.4545], ["O", "8f", 0.098, 0.1341, 0.7419], ["O", "8f", 0.1269, 0.3665, 0.0392], ["O", "8f", 0.1336, 0.4155, 0.7617], ["O", "8f", 0.1346, 0.1396, 0.2293], ["O", "8f", 0.1398, 0.0983, 0.5065]], "relaxed_in": "r²SCAN", "starting_structure": "an ordered model of a disordered alloy, made by putting other elements into a structure from the Materials Project or the Crystallography Open Database and relaxing it with the learned potential PET-OMat"}, "values": {"barrier_in_all_three_directions_by_its_own_sites_alone_eV": 2.19, "hops_calculated_in_DFT": [{"between": "In3 and In5", "length_Å": 3.27, "saddle_above_the_lowest_form_eV": 2.07}, {"between": "In5 and In2", "length_Å": 3.73, "saddle_above_the_lowest_form_eV": 2.08}, {"between": "In1 and In3", "length_Å": 3.85, "direction": "in the bc plane", "saddle_above_the_lowest_form_eV": 2.09}, {"between": "In1 and In5", "length_Å": 3.84, "saddle_above_the_lowest_form_eV": 2.19}, {"between": "In1 and In4", "length_Å": 3.8, "saddle_above_the_lowest_form_eV": 2.2}, {"between": "In3 and In4", "length_Å": 3.3, "saddle_above_the_lowest_form_eV": 2.32}, {"between": "In4 and In5", "length_Å": 3.31, "saddle_above_the_lowest_form_eV": 2.34}, {"between": "In3 and In4", "length_Å": 3.82, "saddle_above_the_lowest_form_eV": 2.38}, {"between": "In4 and In5", "length_Å": 3.84, "saddle_above_the_lowest_form_eV": 2.38}, {"between": "In1 and In4", "length_Å": 3.32, "saddle_above_the_lowest_form_eV": 2.49}, {"between": "In4 and In2", "length_Å": 3.83, "saddle_above_the_lowest_form_eV": 2.5}, {"between": "In4 and In5", "length_Å": 3.81, "saddle_above_the_lowest_form_eV": 2.55}, {"between": "In4 and In5", "length_Å": 3.35, "saddle_above_the_lowest_form_eV": 2.56}, {"between": "In1 and In2", "length_Å": 3.35, "direction": "in the bc plane", "saddle_above_the_lowest_form_eV": 2.64}, {"between": "In4 and In2", "length_Å": 3.36, "saddle_above_the_lowest_form_eV": 2.64}, {"between": "In1 and In5", "length_Å": 3.36, "saddle_above_the_lowest_form_eV": 2.65}, {"between": "In3 and In5", "length_Å": 3.92, "saddle_above_the_lowest_form_eV": 2.81}], "energy_above_the_lowest_form_eV": {"In1": 0.0, "In3": 0.43, "In4": 0.51, "In5": 0.52, "In2": 0.59}, "neighbours_of_the_moving_ion": {"at_the_limiting_saddle": "3 O at 1.95 to 2.08 Å", "nearest_other_atom_there": "O at 2.63 Å", "nearest_O_there_had_they_not_moved": "1.61 to 2.22 Å", "nearest_O_when_it_is_on_its_lattice_site": "6 at 2.13 to 2.21 Å"}, "by_the_learned_potential_alone": {"barrier_in_all_three_directions_by_its_own_sites_alone_without_size_correction_eV": null, "energies_along_the_limiting_hop_without_size_correction_eV": [0.0, 0.64, 1.72, 2.1, 1.84, 1.85, 1.65, 0.72, 0.12], "limiting_hop_bows_by_Å": 0.7}}, "ground_state": {"method": "r²SCAN", "program": "dft", "energy_above_hull_meV_per_atom": 19, "magnetic_order": "none"}, "notes_on_the_results": {"notes": ["Only hops between In's own sites were tried, and the limiting one is 3.84 Å long, while Ga has like sites 3.26 Å from them. A path by way of those is probably lower, so this needn't be In's real barrier. In three zinc-blende alloys, an ion's barrier by such long hops was 1.7 to 2.3 times that by short ones, at a composition where it had most of the sites.", "As the potential relaxes it in this supercell, without DFT, the vacancy is lowest at In1. It is 0.04 eV higher at In3, 0.11 eV higher at In4, 0.12 eV higher at In5 and 0.20 eV higher at In2.", "The barrier isn't corrected for the strain between the defect and its periodic copies, which is often worth 0.1 eV. The potential's correction, from a cell of 320 atoms (17.4 Å), wasn't applied, since the potential misses r²SCAN's energy for a form or saddle here by over 0.2 eV. By a sum over point charges, the charge's interaction with its copies makes the barrier too high by about 1.5 eV divided by the static permittivity, which wasn't calculated.", "On the potential's vacancy and saddle, r²SCAN found forces of 0.35 eV/Å (rms). Relaxing them in r²SCAN moved atoms by up to 0.16 Å. That took 2 steps for the vacancy and 2 steps for the saddle.", "Of 18 candidate hops, the potential has a finished band for each. With no correction for the cell's size, it has the limiting hop's top at 2.10 eV. The lowest hop that this calculation left to the potential is one from In5 to In2, of 3.39 Å, with its top at 2.60 eV.", "The easiest path, which crosses the crystal along c, takes 2.09 eV, by a calculation that rests partly on structures which only the potential relaxed. The 2.09 eV is by In's own sites alone, and a path by way of Ga's is probably lower.", "The potential's own barrier has no value, since the vacancy's forms shift against each other by 0.26 eV between supercells of 80 and 320 atoms. Taken as they stand, its energies give 2.02 eV in this supercell."]}, "run_times": {"this_property": ["The learned potential PET-MAD, relaxations and nudged elastic bands for a vacancy's hops, then single points of the smaller cell in PET-OMat (79 atoms, at least 18 paths, minima and saddles relaxed again with 319 atoms): 23 min on 16 vCPUs (AMD EPYC).", "The learned potential PET-MAD, finite-difference Hessian to precondition DFT's steps, 22 runs (79 atoms): 55 s to 1.9 min each on 4 vCPUs, summing to 28 min.", "r²SCAN single point, 92 runs (79 atoms, 1 k-point, charged cell): 13 to 30 s each on 4 vCPUs (AMD EPYC), summing to 37 min.", "Together these used 10 vCPU-hours."]}}